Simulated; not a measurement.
{"formula": "CsAu2F7", "space_group": "C2/c", "property": "point defect", "of": {"defect": "O on F's site", "site": ["F", "4e", 0, 0.6805, 0.25]}, "method": {"name": "HSE06 supercell at one k-point, with the atoms held where r²SCAN left them after a search in PBEsol, and corrected for its size", "program": "VASP 6.6.1, with our DFT code for the band gap and the permittivities, and pydefect 0.10.1 for the correction"}, "notes": ["The remaining notes are on the crystal's structure and ground state.", "In our tests on compounds of Rh, Ir, Pd, Pt or Au with oxygen or a halogen, the gap in r²SCAN was typically 30 to 50% narrower than HSE06's, which may itself be too wide.", "With spin–orbit coupling a gap in r²SCAN is usually too narrow, so it needn't be nearer the real one than the gap without."], "caution": "Some of these results are doubtful; see the notes after them.", "values": {"stable_charges": null, "transition_levels": null}, "structure": {"cell": {"a": 11.452, "b": 10.803, "c": 7.464, "beta": 125.14}, "sites": [["Cs", "4e", 0, 0.193, 0.25], ["Au", "8f", 0.1868, 0.3999, 0.8533], ["F", "4e", 0, 0.6805, 0.25], ["F", "8f", 0.1322, 0.0333, 0.0486], ["F", "8f", 0.1421, 0.453, 0.4478], ["F", "8f", 0.2328, 0.2509, 0.7628]], "relaxed_in": "r²SCAN", "starting_structure": "a calculated one from the Materials Project"}, "ground_state": {"method": "r²SCAN", "program": "our DFT code", "energy_above_hull_meV_per_atom": 0, "magnetic_order": "none"}, "notes_on_the_results": {"notes": ["Charges from +1 to −1 were calculated, in a supercell of 80 atoms whose images lie 11.5 Å apart. There, at one mean-value k-point, away from Γ, VASP relaxed eleven defect structures with PBEsol, and then, with r²SCAN, the best at each charge that the defect held. A relaxation stops, often at its first step in the second functional, once it is predicted to gain under 4 meV more in the first or 8 meV in the second, and that gain is counted. One that runs out of steps may have up to 50 meV left. The size correction (after Kumagai and Oba) uses a static permittivity of 4.0 to 5.3 by axis. Of three sites it is on the one that is lowest at a charge of −1, by 0.09 and 1.59 eV in PBEsol. Its other charges were started only there, and on another site its levels may differ. Of the four sites that F has, only three were calculated.", "VASP then ran HSE06 on three of the defect's structures and on the perfect cell, with the atoms held. Those are the states that were stable in r²SCAN or might become so, and the hybrid hasn't tested any other charge. The valence-band top is the perfect cell's highest level, moved by r²SCAN's step from its k-point to the true top, and the gap of 4.0 eV is HSE06's by our DFT code. These values leave out spin–orbit coupling, which narrows the ground state's gap by 0.13 eV.", "Its levels in HSE06 aren't settled, since not every run finished soundly.", "Counting from the valence-band top, the study from r²SCAN's energies, in the same gap, has (+1/0) at 0.41 eV; (0/−1) at 2.92 eV. Not all of that study's levels are settled.", "These further numbers aren't settled. By HSE06's own states, at 0 and −1, (0/−1) lies 1.16 eV below the conduction-band bottom."], "on_the_method": {"known_error": "Only two deep acceptors' levels were checked, which were 0.06 and 0.13 eV deeper than measured."}}, "run_times": {"this_property": ["Our DFT code, r²SCAN single point (20 atoms, 3×3×3 k-mesh): 12 s on 4 vCPUs (Intel Xeon).", "Our DFT code, HSE06 single point with band energies (20 atoms, 3×3×3 k-mesh, bands at 6 k-points): 2.6 min on 16 vCPUs (AMD EPYC).", "Our DFT code, r²SCAN single point with band energies (20 atoms, 48 k-points, bands at 4 k-points): 27 s on 4 vCPUs (Intel Xeon).", "Our DFT code, r²SCAN DFPT Γ-point phonons, permittivity and Born charges with their ground state (20 atoms, 45 k-points, further k-points of its own for the field's response): 76 s on 16 vCPUs (AMD EPYC).", "pydefect, finite-size charge corrections, 10 runs: 2 to 4 s each on 4 vCPUs, summing to 25 s.", "Its runs, timed or not, include those on the perfect crystal, and the semilocal search for the defect's structures."]}}